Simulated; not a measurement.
{"formula": "Hf2Au", "space_group": "I4/mmm", "property": "pair of antisites", "of": {"defect": "Au and Hf on each other's sites", "charge": 0}, "method": {"name": "r²SCAN supercell, relaxed in a fixed cell", "program": "dft", "known_error": "It wasn't checked against measurement; in our tests larger cells changed it by up to 0.52 eV, and may change it by more where the two atoms aren't neighbours or leave their sites."}, "notes": ["Two nearby atoms of unlike elements, from among Au and Hf, were exchanged in a supercell of 54 atoms that repeats every 9.7 Å, and all atoms were relaxed in the fixed cell.", "The values leave out spin–orbit coupling."], "structure": {"cell": {"a": 3.228, "c": 11.683}, "sites": [["Hf", "4e", 0, 0, 0.338], ["Au", "2a", 0, 0, 0]], "relaxed_in": "r²SCAN", "starting_structure": "a measured one from the Crystallography Open Database"}, "values": {"energy_to_exchange_two_nearby_atoms_eV": 2.91}, "ground_state": {"method": "r²SCAN", "program": "dft", "energy_above_hull_meV_per_atom": 0, "magnetic_order": "none"}, "notes_on_the_results": {"notes": ["The pair is Au–Hf (2.97 Å), whose exchange takes 2.91 eV.", "The mean distance to the atoms that were nearest to each site goes from 3.05 to 3.11 Å with Hf on Au's site (7 Hf and 5 Au, which end at 2.72 to 3.44 Å) and from 3.09 to 3.07 Å with Au on Hf's site (9 Hf and 3 Au, which end at 2.72 to 3.44 Å). Those atoms are each site's nearest before the swap, and needn't be so afterwards.", "A learned potential (PET-OMat) gave DFT its first guess, and found no other low minimum by pushing the atoms around this pair, leaving aside any in which it goes back."]}, "run_times": {"this_property": ["The learned potential PET-OMat, relaxations of a supercell with an antisite pair (54 atoms, 1 defect position): 35 s on 16 vCPUs (Intel Xeon).", "r²SCAN relaxation in a fixed cell, 2 runs (54 atoms, 3×3×3 k-mesh): 2.2 min (4 steps) and 4.0 min (5 steps) on 16 vCPUs (Intel Xeon).", "r²SCAN single point, 2 runs (3 atoms): 8 s (486 k-points) and 19 s (2,700 k-points) on 4 vCPUs (Intel Xeon).", "r²SCAN single point (54 atoms, 150 k-points): 9.8 min on 16 vCPUs (Intel Xeon).", "Together these used 4.4 vCPU-hours.", "Its runs, timed or not, include those on the perfect crystal."]}}